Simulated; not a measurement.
{"formula": "NaI", "space_group": "Fm-3m", "property": "relaxed structure and ground state", "method": {"name": "PBE", "program": "VASP 6.6.1", "in_general": "The crystal is relaxed with density functional theory in VASP, a plane-wave PAW code, using PBE, a GGA functional, with spin. DFT starts from a learned potential's guess (PET-MAD or PET-OMat) where that lies near the starting structure, and from the starting structure too where the guess goes far. A few collinear magnetic orders are tried wherever a moment survives, and the relaxation keeps the starting symmetry unless such an order lowers it. All this is at 0 K, for perfectly ordered crystals, without zero-point energy, spin–orbit coupling, a Hubbard U or long-range dispersion forces. VASP gives the energies, forces and stresses, and our own optimiser moves the atoms and the cell, with the stress corrected for the finite cutoff.", "caveats": ["Spin–orbit coupling, which is left out, may narrow this gap. In our tests on 207 iodides, pooled over methods from PBE and r²SCAN to hybrids and G₀W₀, it took 0.2 eV off the gap in the median, and up to 0.5."]}, "structure": {"cell": {"a": 6.533}, "sites": [["Na", "4a", 0, 0, 0], ["I", "4b", 0.5, 0.5, 0.5]], "relaxed_in": "PBE", "starting_structure": "a measured one from the Crystallography Open Database", "before_relaxation": {"space_group": "Fm-3m", "cell": {"a": 6.473}, "sites": [["Na", "4a", 0, 0, 0], ["I", "4b", 0.5, 0.5, 0.5]]}}, "values": {"volume_Å3_per_atom": 34.86, "density_g_per_cm3": 3.57, "formation_energy_eV_per_atom": -1.277, "band_gap_eV": 3.57, "least_direct_gap_eV": 3.57, "magnetic_order": "none"}, "measured": ["Measured at an unlisted temperature: a = 6.473 Å (Wyckoff, Crystal Structures, volume 1, 1963; COD 9008681). The relaxed volume is 2.8% larger."], "notes_on_the_results": {"notes": ["Relaxed NaI: space group Fm-3m, 2 atoms in the primitive cell, 34.86 Å³ per atom, 3.57 g/cm³", "Neighbours: Na has 6 I at 3.27 Å [NaI₆ octahedron]. I has 6 Na at 3.27 Å.", "Formation energy: −1.277 eV per atom, from bcc Na (space group Im-3m) and solid I₂ (space group Cmce).", "Magnetism: no moments survive from a start with parallel spins.", "Band gap (PBE): 3.57 eV, direct, at Γ. Spin–orbit coupling, which is left out, may narrow this gap. In our tests on 207 iodides, pooled over methods from PBE and r²SCAN to hybrids and G₀W₀, it took 0.2 eV off the gap in the median, and up to 0.5."]}, "run_times": {"this_calculation": ["VASP, PBE single point, 2 runs (2 atoms): 6 s (4×4×4 k-mesh, spin-polarised, light settings) and 8 s (7×7×7 k-mesh) on 16 vCPUs (AMD EPYC).", "The learned potential PET-OMat, finite-difference Hessian to precondition DFT's relaxation (2 atoms): 7 s on 4 vCPUs (AMD EPYC).", "VASP, PBE relaxation (2 atoms, 4×4×4 k-mesh, 3 steps): 11 s on 16 vCPUs (Intel Xeon).", "VASP, PBE single point with band energies (2 atoms, 5×5×5 k-mesh, bands at 49 k-points): 8 s on 16 vCPUs (AMD EPYC).", "Together these used 9.3 vCPU-minutes."]}}